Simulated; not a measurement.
{"formula": "SrMg2V2O8", "space_group": "I4_1cd", "property": "Pockels effect", "method": {"name": "r²SCAN perturbation theory for χ⁽²⁾, the Raman tensors, the Born charges and the vibrations at Γ, in a clamped cell at 0 K and at low optical frequency", "program": "The DFT code, with our own scripts for combining those by Veithen, Gonze and Ghosez's formula", "known_error": "In our tests on ten bulk crystals with gaps over 1.5 eV in r²SCAN, a main entry was typically 16% from the measured one and 0.6 to 1.3 times it, but three or four times off against films of AlN and GaN, and other entries were rougher."}, "notes": ["r is in Voigt's notation, with x, y and z along a, b and c. Symmetry gives the entries that aren't listed, and all change sign in the inverted crystal.", "Each largest value is over all polarisations of the light and directions of the field. The field's sense, which isn't given, is the one that makes r positive, and its parts' signs follow that.", "A field E changes the refractive index n by −n³rE/2.", "The remaining notes are on the crystal's structure and ground state.", "In our tests on thirteen oxides of pentavalent V, the gap in r²SCAN was from 13% narrower than the measured one to 30% wider, and more often wider."], "structure": {"cell": {"a": 12.23, "c": 8.446}, "sites": [["Sr", "8a", 0, 0, 0], ["Mg", "16b", 0.1662, 0.1688, 0.2825], ["V", "16b", 0.0807, 0.2604, 0.9129], ["O", "16b", 0.001, 0.1723, 0.3165], ["O", "16b", 0.0024, 0.3538, 0.5032], ["O", "16b", 0.157, 0.1821, 0.043], ["O", "16b", 0.16, 0.3305, 0.7763]], "relaxed_in": "r²SCAN", "starting_structure": "a calculated one from the Materials Cloud three-dimensional crystals database, as copied in the data set Massive Atomic Diversity"}, "values": {"largest_r_pm_per_V": 0.66, "largest_n3r_pm_per_V": 4.25, "largest_n3r_over_the_permittivity_along_the_field_pm_per_V": 0.32, "of_the_largest_r": {"light_polarised": "along c", "field": "along c", "electrons_part_pm_per_V": 0.16, "ions_part_pm_per_V": 0.51, "clamped_permittivity_along_the_field": 13.4, "vibrations_that_give_most": [{"frequency_cm-1": 56, "part_pm_per_V": 0.6, "kinetic_energy": "46% on Sr, 26% on O and 26% on V"}, {"frequency_cm-1": 367, "part_pm_per_V": -0.35, "kinetic_energy": "86% on O and 10% on V"}, {"frequency_cm-1": 347, "part_pm_per_V": 0.29, "kinetic_energy": "53% on O, 37% on Mg and 10% on V"}]}, "r_pm_per_V": {"r33": 0.66, "r13": -0.18, "r51": 0.17}, "electrons_parts_pm_per_V": {"r33": 0.16, "r13": 0.05, "r51": 0.06}, "ions_parts_pm_per_V": {"r33": 0.51, "r13": -0.24, "r51": 0.11}, "refractive_indices_for_light_polarised": {"across c": 1.896, "along c": 1.858}}, "ground_state": {"method": "r²SCAN", "program": "dft", "energy_above_hull_meV_per_atom": 0, "magnetic_order": "none"}, "notes_on_the_results": {"notes": ["The electrons' response keeps r²SCAN's own gap, which is about 4.0 eV on its k-mesh, though a mesh can miss the band edges. The cell is clamped, as above its acoustic resonances, so the part that a piezoelectric strain adds is left out.", "An assumed error of 0.06 eV/Å² in the force constants could change the largest r by about 0.10 pm/V.", "The product n³r is largest for about the same light and field as r.", "The ratio of n³r to the clamped permittivity along the field is largest for about the same light and field as r."]}, "run_times": {"this_property": ["r²SCAN DFPT Raman tensors and χ⁽²⁾ with their ground state (52 atoms, 2×2×2 k-mesh, further k-points of its own for the field's response): 2.1 min on 16 vCPUs (Intel Xeon).", "r²SCAN DFPT Γ-point phonons, permittivity and Born charges with their ground state (52 atoms, 3×3×3 k-mesh, further k-points of its own for the field's response): 4.2 min on 16 vCPUs (AMD EPYC).", "Together these used 1.7 vCPU-hours."]}}